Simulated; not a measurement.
{"formula": "In3TiBr6", "space_group": "P2_1/c", "property": "electric field gradients and quadrupole couplings", "method": {"name": "r²SCAN+U+rVV10 (U = 1.4 eV on Ti)", "program": "dft", "known_error": "In our tests on 74 crystals, none a known magnet or with a U, 83 quadrupole couplings lay typically 10% from the measured ones, but small ones can be far off, and in four salts with nearly degenerate d orbitals Fe's Mössbauer splittings were mostly 1.6 to 3 times too large."}, "notes": ["The gradients are for atoms at rest. Vzz is the tensor's principal value of largest size. A coupling is the size of eQVzz/h, for the isotope's tabulated quadrupole moment Q (Stone, IAEA, INDC(NDS)-0833, 2021). A site's number counts its element's sites in the structure's order.", "Spin–orbit coupling is left out, which can move the gradients at and beside In. In our tests it moved some heavy elements' by next to nothing, and Bi's in Bi₂Se₃ by over half.", "The gradients are those of the magnetic state, whose order, uneven filling of the orbitals or slight distortion can give a site a gradient or an asymmetry that the structure's symmetry forbids. Where it makes a site's atoms differ, the largest is given. An NQR line leaves out the hyperfine field of that order, which would split it.", "The remaining notes are on the crystal's structure and ground state.", "In our tests on five chlorides and bromides, the gap in r²SCAN with a U was up to 1.5 eV too narrow.", "r²SCAN+U+rVV10 can choose the wrong magnetic order, or give one to a crystal that really has none.", "A U can give moments to a compound with one d electron that really has none, as it does the metal SrVO₃, and VO₂, whose ions really pair."], "caution": "Some of these results are doubtful; see the notes after them.", "structure": {"cell": {"a": 7.002, "b": 8.615, "c": 11.815, "beta": 118.17}, "sites": [["In", "2a", 0, 0, 0], ["In", "4e", 0.1881, 0.0881, 0.7429], ["Ti", "2d", 0.5, 0, 0.5], ["Br", "4e", 0.1508, 0.15, 0.4667], ["Br", "4e", 0.287, 0.7445, 0.4246], ["Br", "4e", 0.4163, 0.0714, 0.2662]], "relaxed_in": "r²SCAN+U+rVV10 (U = 1.4 eV on Ti)", "starting_structure": "a calculated one from the Alexandria database"}, "values": {"sites": {"In1": {"Vzz_1e21_V_per_m2": -3.14, "asymmetry": 0.58, "isotope": "115In", "quadrupole_coupling_size_MHz": 58.5, "highest_NQR_line_MHz": 9.49}, "In2": {"Vzz_1e21_V_per_m2": -1.68, "asymmetry": 0.47, "isotope": "115In", "quadrupole_coupling_size_MHz": 31.4, "highest_NQR_line_MHz": 5.13}, "Ti": {"Vzz_1e21_V_per_m2": 7.37, "asymmetry": 0.16, "isotope": "49Ti", "quadrupole_coupling_size_MHz": 44.0, "highest_NQR_line_MHz": 9.41}, "Br1": {"Vzz_1e21_V_per_m2": 11.4, "asymmetry": 0.32, "Vzz_axis": "towards a neighbouring Ti", "isotope": "79Br", "quadrupole_coupling_size_MHz": 85.2, "highest_NQR_line_MHz": 43.4}, "Br2": {"Vzz_1e21_V_per_m2": 17.0, "asymmetry": 0.33, "Vzz_axis": "towards a neighbouring Ti", "isotope": "79Br", "quadrupole_coupling_size_MHz": 127, "highest_NQR_line_MHz": 64.7}, "Br3": {"Vzz_1e21_V_per_m2": 10.6, "asymmetry": 0.92, "Vzz_axis": "towards a neighbouring Ti", "isotope": "79Br", "quadrupole_coupling_size_MHz": 79.4, "highest_NQR_line_MHz": 44.9}}}, "ground_state": {"method": "r²SCAN+U+rVV10", "program": "dft", "energy_above_hull_meV_per_atom": 23, "magnetic_order": "ferromagnetic", "kind_of_order_is_decided_in_this_method": false}, "notes_on_the_results": {"notes": ["By Löwdin's projections, Br1's p orbital along the axis of Vzz holds 1.74 electrons, and the two across it 1.81 each on average; Br2's p orbital along the axis of Vzz holds 1.70 electrons, and the two across it 1.85 each on average; Br3's p orbital along the axis of Vzz holds 1.73 electrons, and the two across it 1.82 each on average. These counts move charge from anions to cations, so they compare only between sites with like neighbours, and to about 0.03 electron. In our tests an imbalance of under 0.2 electron followed the gradient poorly.", "Where the asymmetry is near 1, Vzz's sign and axis say little.", "The remaining notes are on the crystal's structure and ground state.", "The magnetic order is undecided, since the lowest states are too close to rank with confidence. The spins lie 7.0 Å or more apart and hardly couple, so they would be paramagnetic at all but the lowest temperatures.", "The gap depends on the order: in r²SCAN+U+rVV10 and on the same k-points, another state, with opposed spins and no net moment, has a gap that is 0.15 eV wider.", "The electrons with a U may settle in several states, and this is the lowest that a search found in this cell."]}, "run_times": {"this_property": ["r²SCAN+U+rVV10 single point with electric field gradients (20 atoms, 72 k-points, spin-polarised): 78 s on 16 vCPUs (Intel Xeon).", "r²SCAN+U+rVV10 single point (20 atoms, 72 k-points, spin-polarised): 94 s on 16 vCPUs (Intel Xeon).", "Together these used 46 vCPU-minutes."]}}